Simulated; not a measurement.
{"formula": "FePd2", "space_group": "I4/mmm", "property": "surface energy and work function", "of": {"face": "(0 0 1)", "termination": "Pd, with Fe at 1.78 Å beneath it as cut"}, "method": {"name": "r²SCAN on a slab", "program": "dft", "known_error": "In our r²SCAN tests on four faces of Fe and Ni, work functions were 0.25 to 1.0 eV too low, and Fe's mean surface energy matched measurement; other magnets' are untested."}, "notes": ["The slab was started in the crystal's magnetic order, and no other was tried at the face.", "The surface stress is rough: in our test on one face of a metal, it went from 0.8 to 1.9 N/m with the mesh and the thickness.", "The moments are sizes, for each element's outermost atoms, however deep those lie. Each is within a sphere whose radius is about 0.4 of its atom's shortest bond, so a change in that bond at the face changes the value by that alone.", "The cut breaks 53.1 Pd–Pd (2.84 Å) bonds per nm², for the two new faces together.", "The slab is bare and stoichiometric. A learned potential (PET-OMat) chose its cut and starting positions, from which r²SCAN relaxed it. A reconstruction may have been missed, and no other thickness was tried.", "The remaining notes are on the crystal's structure and ground state.", "r²SCAN can give a metal moments that are too large, or that the real one lacks, and can choose the wrong order."], "structure": {"cell": {"a": 2.745, "c": 11.269}, "sites": [["Fe", "2a", 0, 0, 0], ["Pd", "4e", 0, 0, 0.3418]], "relaxed_in": "r²SCAN", "starting_structure": "a calculated one from the Alexandria database", "slab": {"atoms": 9, "thickness_A": 16.9, "surface_cell": {"a": 2.74, "b": 2.74, "gamma": 90.0}}}, "values": {"surface_energy_J_per_m2": 1.41, "work_function_eV": 4.59, "tensile_surface_stress_averaged_over_directions_N_per_m": 1.3, "outer_atoms_move_out_from_slab_middle_A": {"Pd": -0.04}, "moment_within_spheres_of_topmost_atoms_μB": {"Pd": 0.36, "Fe": 3.36}, "their_moment_within_spheres_in_the_crystal_μB": {"Pd": 0.33, "Fe": 3.35}}, "ground_state": {"method": "r²SCAN", "program": "dft", "energy_above_hull_meV_per_atom": 0, "magnetic_order": "ferromagnetic"}, "run_times": {"this_property": ["The learned potential PET-OMat, first guess at the structure, which DFT may not use (3 atoms): 9 s on 4 vCPUs (AMD EPYC).", "The learned potential PET-OMat, screening and relaxations of candidate slabs, 3 runs (at most 96 atoms): from 29 s (1 face) to 84 s (13 faces) on 16 vCPUs, summing to 2.5 min.", "r²SCAN relaxation in a fixed cell, 4 runs (spin-polarised, cell with vacuum): from 15 s (9 atoms, 196 k-points, 4 steps) to 1.9 min (24 atoms, 56 k-points, 6 steps) on 16 vCPUs, summing to 4.3 min.", "r²SCAN single point, 4 runs (spin-polarised): from 46 s (9 atoms, 400 k-points, cell with vacuum) to 1.7 min (3 atoms, 4,800 k-points) on 4 vCPUs (AMD EPYC), summing to 5.3 min.", "r²SCAN single point, 4 runs (spin-polarised): from 40 s (6 atoms, 2,500 k-points) to 76 s (12 atoms, 200 k-points, cell with vacuum) on 16 vCPUs (AMD EPYC), summing to 4.1 min.", "Together these used 3.3 vCPU-hours.", "These runs were for 4 cuts of its faces together."]}}